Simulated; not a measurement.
{"formula": "Fe5NiPt6", "space_group": "Cmmm", "property": "plasma frequency and Fermi velocity", "method": {"name": "r²SCAN", "program": "The DFT code and BoltzTraP2 26.3.1", "known_error": "In our tests on 28 metals, its plasma frequencies missed the measured ones by 13% in the median and were mostly too high, most of all in the magnets Fe and FeSn, at 1.7 and 2.6 times the measured."}, "notes": ["BoltzTraP2 interpolated the bands from 3753 irreducible k-points. The sums over the Fermi surface are at 300 K, without spin–orbit coupling. The plasma frequency is Drude's, unscreened. All electrons are taken to have one mean free path λ, which isn't calculated. Correlations that make electrons heavier are left out.", "These are the figures of the magnetic order that is given, and can change much with that order.", "The remaining notes are on the crystal's structure and ground state.", "r²SCAN puts the magnetic metals Cr, Fe and Co too low in energy beside many of their compounds, so one that has been made can seem unstable, most of all where that element is among its competing phases.", "r²SCAN can give a metal moments that are too large, or that the real one lacks, and can choose the wrong order."], "structure": {"cell": {"a": 3.876, "b": 11.632, "c": 7.356}, "sites": [["Fe", "2a", 0, 0, 0], ["Fe", "4i", 0, 0.3273, 0], ["Fe", "4j", 0, 0.3417, 0.5], ["Ni", "2d", 0, 0, 0.5], ["Pt", "4l", 0, 0.5, 0.2464], ["Pt", "8n", 0, 0.1664, 0.2579]], "relaxed_in": "r²SCAN", "starting_structure": "a calculated one from the Alexandria database"}, "values": {"plasma_frequency_eV": 5.49, "rms_fermi_velocity_1e5_m_per_s": 5.87, "resistivity_times_mean_free_path_1e-16_ohm_m2": 13.2, "lowest_plasma_frequency_eV": 5.35, "highest_plasma_frequency_eV": 5.62, "resistivity_times_mean_free_path_along_best_axis_1e-16_ohm_m2": 11.7, "resistivity_times_mean_free_path_along_worst_axis_1e-16_ohm_m2": 16.1, "spin_polarisation_of_current_percent": 78}, "ground_state": {"method": "r²SCAN", "program": "dft", "energy_above_hull_meV_per_atom": 1, "magnetic_order": "ferromagnetic"}, "notes_on_the_results": {"notes": ["The plasma frequency is 5.62 eV along a, 5.50 along b and 5.35 along c, with a root mean square of 5.49.", "The resistivity times λ is 11.7 × 10⁻¹⁶ Ω m² along a, 12.6 along b and 16.1 along c, with a harmonic mean of 13.2.", "The mean plasma frequency is 5.18 eV for the majority spin and 1.82 eV for the minority spin, which add in squares. In these sums the two spins have 0.13 and 0.33 states per eV and atom, with root-mean-square velocities of 10.3 and 2.31 × 10⁵ m/s. With one relaxation time, the current's spin polarisation is 78%, in favour of the majority spin."]}, "run_times": {"this_property": ["r²SCAN single point with band energies, 29 runs (12 atoms, 540 k-points, spin-polarised): from 28 s (bands at 274 k-points) to 50 s (bands at 273 k-points) on 16 vCPUs, summing to 17 min.", "BoltzTraP2, band interpolation and Boltzmann transport, 4 runs (12 atoms, 16 bands): from 34 s (551 irreducible k-points) to 45 s (1,367 irreducible k-points) on 4 vCPUs, summing to 2.7 min.", "BoltzTraP2, band interpolation and Boltzmann transport (12 atoms, 16 bands, 3,753 irreducible k-points): 79 s on 32 vCPUs (Intel Xeon).", "Together these used 5.4 vCPU-hours."]}}